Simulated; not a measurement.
{"formula": "Na8GeAs4", "space_group": "Fd-3m", "property": "point defect", "of": {"defect": "Ge on Na's site", "site": ["Na", "48f", 0.3986, 0.125, 0.125]}, "method": {"name": "r²SCAN supercell at one k-point, searched from several starting structures in PBEsol, corrected for its size, and set against HSE06's band edges", "program": "VASP 6.6.1, with our DFT code for the band edges and the permittivity, and pydefect 0.10.1 for the correction"}, "notes": ["Only the nearest neighbours are listed, so longer bonds may be left out."], "caution": "Some of these results are doubtful; see the notes after them.", "structure": {"origin_choice": 2, "cell": {"a": 13.732}, "sites": [["Na", "16c", 0, 0, 0], ["Na", "48f", 0.3986, 0.125, 0.125], ["Ge", "8a", 0.125, 0.125, 0.125], ["As", "32e", 0.2304, 0.2304, 0.2304]], "relaxed_in": "r²SCAN", "starting_structure": "a guess, made by putting other elements into another crystal's structure, and relaxing or resizing it with learned potentials"}, "values": {"host_band_gap_eV": 0.71, "stable_charges": [1, 0], "transition_levels": [{"charges": "+1/0", "above_valence_band_eV": 0.69, "below_conduction_band_eV": 0.02, "kind": "shallow donor"}], "formation_energy_with_fermi_level_at_valence_band_top_eV": {"+1": -0.21, "0": 0.47}, "formation_energy_with_fermi_level_in_mid_gap_eV": 0.14, "growth_for_these_energies": {"favours_the_defect": "most", "chemical_potentials_from_elements_at_0_K_eV": {"Ge": 0.0, "Na": -0.61}, "in_equilibrium_with": ["elemental Ge", "solid Na₅GeAs₃ from the Materials Project"]}, "opposite_growth": {"chemical_potentials_from_elements_at_0_K_eV": {"Ge": -0.62, "Na": -0.58}, "in_equilibrium_with": ["solid Na₃As from the Materials Project", "solid Na₅As₄ from the Materials Project"], "adds_to_formation_energy_eV": 0.65}}, "ground_state": {"method": "r²SCAN", "program": "our DFT code", "energy_above_hull_meV_per_atom": 0, "magnetic_order": "none"}, "notes_on_the_results": {"notes": ["Charges from +3 to −1 were calculated, in a supercell of 52 atoms whose images lie 9.7 Å apart. There, at one mean-value k-point, away from Γ, VASP relaxed 19 defect structures with PBEsol, and then, with r²SCAN, the best at each charge that the defect held. A relaxation stops, often at its first step in the second functional, once it is predicted to gain under 4 meV more in the first or 8 meV in the second, and that gain is counted. One that runs out of steps may have up to 50 meV left. The size correction (after Kumagai and Oba) uses a static permittivity of 10.3, from our DFT code's perturbation theory with r²SCAN. That functional gives this crystal a direct gap of only 0.44 eV, so the permittivity is a rough one, from a coarse k-mesh that avoids the points of high symmetry. Of two sites it is on the one that is lowest at a charge of +3, by 0.70 eV in PBEsol. Its other charges were started only there, and on another site its levels may differ.", "Aligned by the mean electrostatic potential, HSE06's valence-band top lies 0.22 eV below r²SCAN's, and its conduction-band bottom 0.08 eV above r²SCAN's, whose gap is 0.40 eV with the supercell's settings. Unless it is said below, a deep level stays put while those edges move, so its depth changes by that edge's shift.", "The level (+1/0) is shallow: no deeper state of its electron was found by a search that began in PBEsol, and a hydrogen-like model with a calculated band mass of 0.16 free-electron masses binds it by roughly 0.021 eV.", "At a charge of +1, it has 4 As at 2.74 to 2.93 Å and 6 Na at 3.18 to 3.51 Å, where Na had 4 As at 3.03 to 3.09 Å and 6 Na at 3.17 to 3.46 Å.", "With the Fermi level at the valence-band top, the formation energy is 2.11 eV at a charge of −1. By these runs that charge is never stable, and in a larger cell the defect may not keep it.", "With the Fermi level less than 0.21 eV above the valence-band top its energy is below zero, so it would form until it had pushed the Fermi level back.", "The remaining notes are on the crystal's structure and ground state.", "In r²SCAN, a gap as narrow as this crystal's is often half the real one, or less."], "on_the_method": {"known_error": "This sort of defect wasn't checked systematically, but donors' levels deeper than 0.1 eV were 0.4 eV from measured ones on average, and anion vacancies' 0.6 eV; formation energies were 0.5 eV off for Schottky and Frenkel pairs, nearly all in halides, and a like calculation of neutral oxygen vacancies was 0.8 eV off."}}, "run_times": {"this_property": ["Our DFT code, r²SCAN single point (26 atoms, 16 k-points): 12 s on 4 vCPUs (Intel Xeon).", "Our DFT code, HSE06 single point with band energies (26 atoms, 3×3×3 k-mesh, bands at 1 k-point): 44 s on 32 vCPUs (AMD EPYC).", "Our DFT code, r²SCAN single point with band energies (26 atoms, 3×3×3 k-mesh, bands at 4 k-points): 25 s on 4 vCPUs (Intel Xeon).", "Our DFT code, r²SCAN DFPT permittivity and Born charges with their ground state (26 atoms, 16 k-points): 5.1 min on 16 vCPUs (AMD EPYC).", "Our DFT code, r²SCAN DFPT Γ-point phonons with their ground state (26 atoms, 16 k-points): 27 min on 16 vCPUs (Intel Xeon).", "pydefect, finite-size charge corrections, 26 runs: 1 to 4 s each on 4 vCPUs (AMD EPYC), summing to 57 s.", "Its runs, timed or not, include those on the perfect crystal, and any on an element, but not those behind its hull of competing phases."]}}